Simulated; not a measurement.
{"formula": "Sc6MoO12", "space_group": "R-3", "property": "point defect", "of": {"defect": "O vacancy", "site": ["O", "18f", 0.0251, 0.185, 0.8798]}, "method": {"name": "r²SCAN supercell at one k-point, searched from several starting structures in PBEsol, corrected for its size, and set against HSE06's band edges", "program": "VASP 6.6.1, with our DFT code for the band edges and the permittivity, and pydefect 0.10.1 for the correction", "known_error": "Seven anion vacancies' levels were 0.6 eV from measured ones on average; formation energies were 0.5 eV off for Schottky and Frenkel pairs, nearly all in halides, and a like calculation of neutral oxygen vacancies was 0.8 eV off."}, "notes": ["The remaining notes are on the crystal's structure and ground state.", "The gap in r²SCAN is typically 20 to 30% too narrow, by our tests."], "caution": "Some of these results are doubtful; see the notes after them.", "values": {"stable_charges": null, "transition_levels": null, "formation_energy_with_fermi_level_at_valence_band_top_eV": null, "formation_energy_with_fermi_level_in_mid_gap_eV": null}, "structure": {"cell": {"a": 9.228, "c": 8.729}, "sites": [["Sc", "18f", 0.0336, 0.2504, 0.6391], ["Mo", "3a", 0, 0, 0], ["O", "18f", 0.0251, 0.185, 0.8798], ["O", "18f", 0.0245, 0.217, 0.3946]], "relaxed_in": "r²SCAN", "starting_structure": "a calculated one from the Alexandria database"}, "ground_state": {"method": "r²SCAN", "program": "our DFT code", "energy_above_hull_meV_per_atom": 9, "magnetic_order": "none"}, "notes_on_the_results": {"notes": ["Charges from +2 to 0 were calculated, in a supercell of 114 atoms whose images lie 11.0 Å apart. There, at one mean-value k-point, away from Γ, VASP relaxed six defect structures with PBEsol, and then, with r²SCAN, the best at each charge that the defect held. A relaxation stops, often at its first step in the second functional, once it is predicted to gain under 4 meV more in the first or 8 meV in the second, and that gain is counted. One that runs out of steps may have up to 50 meV left. The size correction (after Kumagai and Oba) uses a static permittivity of 26 to 48 by axis. Of two sites it is on the one that is lowest at a charge of +2, by 0.14 eV in PBEsol. Its other charges were started only there, and on another site its levels may differ.", "The band edges are HSE06's, by our DFT code, 3.8 eV apart. Aligned by the mean electrostatic potential, HSE06's valence-band top lies 0.66 eV below r²SCAN's, and its conduction-band bottom 0.33 eV above r²SCAN's, whose gap is 2.81 eV with the supercell's settings. Unless it is said below, a deep level stays put while those edges move, so its depth changes by that edge's shift.", "The defect's levels aren't settled, since at a charge of +1 a run didn't finish or didn't settle.", "The study goes on without counting those runs of the defect, so none of the numbers below is settled. As the Fermi level rises through the gap, the defect's charge goes from +2 to +1, then 0. (+2/+1) lies 2.79 eV above the valence-band top and 1.01 eV below the conduction-band bottom: its electron traps itself on a single Mo (one with 5 O neighbours). That comes from the closed shell's own orbital, counted from the band edge, which avoids the self-interaction that spreads such a carrier. This level moves with that edge, so HSE06's shift is no part of its depth. (+1/0) isn't settled: at a charge of 0, a further electron may well be held like the one before it, but this method can't show by how much. It isn't known whether the defect can turn negative.", "At a charge of +2, its nearest Mo (at first 1.92 Å away) moves about 0.25 Å outwards, and its 2 nearest Sc (at first 2.18 to 2.21 Å away) move about 0.2 Å outwards. At a charge of +1 the defect has the trapped electron. 69% of its orbital is on one Mo, with 14% in all on two O nearby. The Mo's 5 bonds to O, of 1.76 to 1.89 Å, change by between −0.03 and +0.12 Å.", "Formation energy, not settled: −0.62 eV with the Fermi level in mid-gap (−4.41 eV at the valence-band top and 2.13 eV or less at the conduction-band bottom), under the conditions of growth that favour the defect most, with a chemical potential, counted from the element at 0 K, of −2.36 eV for O, in equilibrium with solid Sc₂O₃ from the Materials Project, solid Sc₂Mo₃O₁₂ from the Materials Project and solid MoO₂ from the Materials Project. Under the conditions that favour it least, it costs 1.26 eV more. Where the energy is below zero, the defect would form until it had moved the Fermi level. These energies put the crystal 9 meV per atom above its competing phases of other formulas, which is within the functional's error, so it is taken as level with them, which narrows the chemical potentials' range or fixes them.", "At a charge of +1 the defect can capture a hole from the valence-band top, which frees 2.79 eV. Its luminescence isn't settled, since its levels aren't, so these numbers are only for information. The atoms then move, by 2.3 amu^½ Å in mass-weighted distance, and give 0.98 eV to phonons, so the emission peaks at 1.81 eV. Of that relaxation, 0.29 eV is the correction for the cell's size, mostly for the ions' polarisation beyond it. The motion and its forces are only those within the cell. By the forces that set off that motion, the phonons' mean energy is 72 meV, and so the Huang–Rhys factor is 14. That makes the band 0.63 eV wide at half its height in the cold, and 0.67 eV at 300 K. The two states' parabolas cross 0.83 eV up, which is the classical barrier to capture without light. Any error in HSE06's gap passes into these energies.", "At a charge of +1 at least one starting structure didn't settle, or rearranged the whole cell, and is left out."]}, "run_times": {"this_property": ["Our DFT code, r²SCAN single point (19 atoms, 54 k-points): 12 s on 4 vCPUs (Intel Xeon 6975P-C).", "Our DFT code, HSE06 single point with band energies (19 atoms, 54 k-points, bands at 6 k-points): 1.7 min on 16 vCPUs (AMD EPYC).", "Our DFT code, r²SCAN single point with band energies (19 atoms, 100 k-points, bands at 4 k-points): 14 s on 4 vCPUs (Intel Xeon Platinum 8488C).", "Our DFT code, r²SCAN DFPT Γ-point phonons, permittivity and Born charges with their ground state (19 atoms, 81 k-points, further k-points of its own for the field's response): 41 s on 16 vCPUs (AMD EPYC).", "pydefect, finite-size charge corrections, 7 runs: 2 to 4 s each on 4 vCPUs, summing to 18 s.", "Its runs, timed or not, include those on the perfect crystal, and any on an element, but not those behind its hull of competing phases."]}}